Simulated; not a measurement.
{"material": "Al0.75Sc0.25N with Mg on 2.08% of the cation sites and Hf on 2.08% of the cation sites, stress-free", "series": ["Al0.75Sc0.25N with 1 Mg on cation sites and 1 X on cation sites, in a cell of 48 formula units, stress-free: the element X changes", "Al0.75Sc0.25N with 1 X on cation sites and 1 Hf on cation sites, in a cell of 48 formula units, stress-free: the element X changes", "Al0.75Sc0.25N with n Mg on cation sites and n Hf on cation sites, in a cell of 48 formula units, stress-free: the number n changes"], "method": "Plane-wave PAW DFT in our DFT code, with static nuclei, in a neutral periodic cell of 48 formula units, Al34Sc12HfMgN48. Structures were searched with the learned potential PET-MAD, which also proposed the steps, and relaxed on r²SCAN+rVV10's forces at the k-point (¼, ¼, ¼). Values in r²SCAN, PBEsol and LDA are each relaxed again in that functional, on its own lattice, and HSE06's are single points on the r²SCAN+rVV10 structures. Energies, gaps and charges are taken on four k-points that include Γ, after a search for lower electronic states, which also tries spin in the main method, and in the others if the gap is narrow. A gap is between the last filled and the first empty level there, a defect's included. The smooth cutoff is centred at 570 eV, or 510 eV in HSE06. The cell's size and c/a are free, and it keeps its hexagonal or cubic shape. The cations are in one fixed quasi-random arrangement. Coordinations are Hoppe's effective ones, with their weighted bond lengths. The layered structure is the wurtzite's own cell, relaxed with each column's mean buckling held at zero, so it needn't be a minimum. Rock salt and zinc blende have a quasi-random arrangement of their own. Two cells' levels are lined up by the mean electrostatic potential at their N atoms. There is no vibrational, surface or interface energy.", "known_errors": ["The checks against measurements give mean differences, for r²SCAN+rVV10 unless another method is named. Our marks were set beforehand. A value's is in brackets, and changes between compositions or stresses have to be within 50% of their size, with 80% going the right way.", "The lattice constant a, against AlScN and GaScN films: 0.8% off on 13 values (mark 1%); the changes are 31% off; 9 of 9 go the right way. This met our marks.", "The ratio c/a, against AlScN, AlBN, GaScN and ZnMgO films: 0.9% off on 20 values (mark 1.5%); the changes are 33% off; 12 of 12 go the right way. This met our marks.", "The HSE06 gap, against AlScN, AlBN, AlYN and ZnMgO films: 12% off on 13 values (mark 10%); the changes are 39% off; 7 of 8 go the right way. This missed our marks.", "The dopant's share past which rock salt is lower than wurtzite, against where it first appears in films: 33% off on 4 values (mark 25%). This missed our marks. It's 49% against 35 to 40% in AlScN, 37% against 58% in ZnMgO, and 19% against 30% in AlCrN.", "Other dopants weren't checked, nor the effects of vacancies or strain.", "VASP's r²SCAN+rVV10 differs by 1% on 7 energies (of 339 meV per formula unit on average).", "In undoped crystals, on 33 energies (of 350 meV per formula unit on average), the differences from the RPA are 3% for r²SCAN+rVV10, 5% for r²SCAN, 9% for PBEsol, 6% for LDA and 4% for HSE06.", "A doped cell's stress-free phases are searched twice, the second time harder. So a lower form may remain.", "Another quasi-random arrangement of the dopants changed 36 energies between phases by 5% on average, and 27 meV per formula unit at most."], "energy_over_the_wurtzite_phase_meV_per_formula_unit": {"layered hexagonal (held flat)": {"r²SCAN+rVV10": 102.0, "r²SCAN": 112.6, "PBEsol": 65.4, "LDA": 57.0, "HSE06": 99.9, "methods_agree_on_the_sign": "yes"}, "rock salt": {"r²SCAN+rVV10": 145.3, "r²SCAN": 190.3, "PBEsol": 64.4, "LDA": 43.2, "HSE06": 149.7, "methods_agree_on_the_sign": "yes"}, "zinc blende": {"r²SCAN+rVV10": 110.5, "r²SCAN": 109.5, "PBEsol": 102.9, "LDA": 106.4, "HSE06": 114.3, "methods_agree_on_the_sign": "yes"}}, "lowest_of_these": {"r²SCAN+rVV10": "wurtzite", "r²SCAN": "wurtzite", "PBEsol": "wurtzite", "LDA": "wurtzite", "HSE06": "wurtzite"}, "changes": {"from": "AlN with Sc on 25% of the cation sites, stress-free", "the layered hexagonal (held flat) phase's energy over the wurtzite phase's, in meV per formula unit": {"r²SCAN+rVV10": -9.6, "r²SCAN": -9.7, "PBEsol": -9.4, "LDA": -9.4, "HSE06": -9.8, "methods_agree_on_the_sign": "yes"}, "the rock salt phase's energy over the wurtzite phase's, in meV per formula unit": {"r²SCAN+rVV10": -12.4, "r²SCAN": -12.1, "PBEsol": -10.1, "LDA": -10.2, "HSE06": -10.6, "methods_agree_on_the_sign": "yes"}, "the zinc blende phase's energy over the wurtzite phase's, in meV per formula unit": {"r²SCAN+rVV10": 10.7, "r²SCAN": 10.6, "PBEsol": 9.5, "LDA": 9.9, "HSE06": 10.6, "methods_agree_on_the_sign": "yes"}, "the wurtzite phase's gap, in eV": {"r²SCAN+rVV10": -0.07, "r²SCAN": -0.09, "PBEsol": -0.06, "LDA": -0.06, "HSE06": -0.06, "methods_agree_on_the_sign": "yes"}, "the wurtzite phase's last filled and first empty levels, in eV": {"HSE06": [0.12, 0.06]}}, "phases": {"wurtzite": {"search": "PET-MAD relaxed 51 starts, of which 51 kept this phase, and r²SCAN+rVV10 refined 2.", "r²SCAN+rVV10": {"a_A": 3.235, "c_A": 5.009, "c_over_a": 1.549, "mean_u": 0.3916, "least_and_most_buckling_of_a_column_A": [0.33, 0.63], "volume_per_cation_site_A3": 22.7, "by_element": {"Al": {"coordination": 4.0, "bond_A": 1.902, "bader_charge_e": 2.5}, "Sc": {"coordination": 4.0, "bond_A": 2.076, "bader_charge_e": 1.89}, "Mg": {"coordination": 4.0, "bond_A": 2.052, "bader_charge_e": 1.69}, "Hf": {"coordination": 4.0, "bond_A": 2.054, "bader_charge_e": 2.35}, "N": {"coordination": 3.8, "bond_A": 1.935, "bader_charge_e": -2.32}}}, "r²SCAN": {"a_A": 3.238, "c_A": 5.023}, "PBEsol": {"a_A": 3.241, "c_A": 5.0}, "LDA": {"a_A": 3.217, "c_A": 4.95}, "gap_eV": {"r²SCAN+rVV10": 3.86, "r²SCAN": 3.88, "PBEsol": 3.37, "LDA": 3.34, "HSE06": 4.75}}, "layered hexagonal (held flat)": {"r²SCAN+rVV10": {"a_A": 3.407, "c_A": 4.273, "c_over_a": 1.254, "mean_u": 0.5, "least_and_most_buckling_of_a_column_A": [0.0, 0.0], "volume_per_cation_site_A3": 21.47, "by_element": {"Al": {"coordination": 4.5, "bond_A": 1.969, "bader_charge_e": 2.51}, "Sc": {"coordination": 4.9, "bond_A": 2.106, "bader_charge_e": 1.88}, "Mg": {"coordination": 4.7, "bond_A": 2.079, "bader_charge_e": 1.7}, "Hf": {"coordination": 4.9, "bond_A": 2.078, "bader_charge_e": 2.38}, "N": {"coordination": 4.5, "bond_A": 2.002, "bader_charge_e": -2.33}}}, "r²SCAN": {"a_A": 3.411, "c_A": 4.28}, "PBEsol": {"a_A": 3.414, "c_A": 4.264}, "LDA": {"a_A": 3.387, "c_A": 4.224}, "gap_eV": {"r²SCAN+rVV10": 2.22, "r²SCAN": 2.24, "PBEsol": 1.81, "LDA": 1.76, "HSE06": 3.07}, "last_filled_and_first_empty_levels'_shifts_from_the_wurtzite_phase_eV": {"HSE06": [1.22, -0.45]}}, "rock salt": {"search": "PET-MAD relaxed 51 starts, of which 51 kept this phase, and r²SCAN+rVV10 refined 2.", "r²SCAN+rVV10": {"a_A": 4.19, "volume_per_cation_site_A3": 18.38, "by_element": {"Al": {"coordination": 5.9, "bond_A": 2.062, "bader_charge_e": 2.53}, "Sc": {"coordination": 5.9, "bond_A": 2.156, "bader_charge_e": 1.89}, "Mg": {"coordination": 5.8, "bond_A": 2.141, "bader_charge_e": 1.71}, "Hf": {"coordination": 5.9, "bond_A": 2.13, "bader_charge_e": 2.42}, "N": {"coordination": 5.8, "bond_A": 2.084, "bader_charge_e": -2.35}}}, "r²SCAN": {"a_A": 4.195}, "PBEsol": {"a_A": 4.191}, "LDA": {"a_A": 4.156}, "gap_eV": {"r²SCAN+rVV10": 2.0, "r²SCAN": 2.02, "PBEsol": 1.51, "LDA": 1.45, "HSE06": 2.79}, "last_filled_and_first_empty_levels'_shifts_from_the_wurtzite_phase_eV": {"HSE06": [1.01, -0.95]}}, "zinc blende": {"search": "PET-MAD relaxed 51 starts, of which 51 kept this phase, and r²SCAN+rVV10 refined 2.", "r²SCAN+rVV10": {"a_A": 4.508, "volume_per_cation_site_A3": 22.91, "by_element": {"Al": {"coordination": 4.0, "bond_A": 1.908, "bader_charge_e": 2.48}, "Sc": {"coordination": 4.0, "bond_A": 2.067, "bader_charge_e": 1.86}, "Mg": {"coordination": 4.0, "bond_A": 2.052, "bader_charge_e": 1.68}, "Hf": {"coordination": 4.0, "bond_A": 2.039, "bader_charge_e": 2.3}, "N": {"coordination": 3.8, "bond_A": 1.94, "bader_charge_e": -2.31}}}, "r²SCAN": {"a_A": 4.515}, "PBEsol": {"a_A": 4.512}, "LDA": {"a_A": 4.475}, "gap_eV": {"r²SCAN+rVV10": 3.01, "r²SCAN": 3.05, "PBEsol": 2.56, "LDA": 2.56, "HSE06": 3.76}, "last_filled_and_first_empty_levels'_shifts_from_the_wurtzite_phase_eV": {"HSE06": [0.04, -0.95]}}}, "r²SCAN+rVV10_structure_of_the_wurtzite_phase": {"cell_A": [[9.705, 0.0, 0.0], [0.0, 11.206, 0.0], [0.0, 0.0, 10.019]], "fractional_positions": {"Al": "0.9986 0.0033 0.0016; 0.1617 0.2512 0.0027; 0.0003 0.1626 0.2509; 0.1612 0.4096 0.2479; 0.9943 0.0001 0.5017; 0.1529 0.2537 0.5013; 0.9973 0.1624 0.7533; 0.1626 0.4153 0.7550; 0.0009 0.4984 0.0023; 0.1577 0.9201 0.2564; 0.9999 0.5028 0.5023; 0.1557 0.7534 0.5076; 0.9931 0.6696 0.7489; 0.1606 0.9209 0.7481; 0.3306 0.1738 0.2629; 0.5034 0.4101 0.2560; 0.5099 0.2491 0.4993; 0.3326 0.4962 0.0089; 0.5013 0.7487 0.9980; 0.5069 0.9216 0.2574; 0.5099 0.7521 0.5052; 0.5028 0.9140 0.7465; 0.8363 0.2456 0.0042; 0.6685 0.1613 0.2575; 0.6739 0.9965 0.5039; 0.8345 0.2424 0.5007; 0.6728 0.1582 0.7481; 0.6647 0.5033 0.0019; 0.8368 0.7501 0.0003; 0.8363 0.9199 0.2534; 0.6719 0.5050 0.5019; 0.8355 0.7506 0.5038; 0.6734 0.6764 0.7555; 0.8399 0.9154 0.7487", "Sc": "0.1578 0.7523 0.9894; 0.3303 0.0006 0.0072; 0.5033 0.2524 0.0018; 0.3326 0.9957 0.4824; 0.3280 0.1662 0.7340; 0.5002 0.4181 0.7426; 0.3313 0.6741 0.2439; 0.3277 0.4962 0.4832; 0.3333 0.6680 0.7404; 0.6732 0.9934 0.9943; 0.8360 0.4123 0.2510; 0.6692 0.6731 0.2417", "Mg": "0.0013 0.6703 0.2517", "Hf": "0.8371 0.4133 0.7423", "N": "0.9993 0.0031 0.1927; 0.1644 0.2455 0.1947; 0.9974 0.1631 0.4412; 0.1449 0.4103 0.4359; 0.9989 0.0031 0.6910; 0.1433 0.2575 0.6905; 0.9986 0.1685 0.9442; 0.1658 0.4160 0.9458; 0.0100 0.4950 0.1866; 0.1662 0.7675 0.1905; 0.9977 0.6650 0.4588; 0.1463 0.9118 0.4443; 0.0095 0.5064 0.6945; 0.1505 0.7583 0.7021; 0.9828 0.6545 0.9370; 0.1553 0.9296 0.9351; 0.3327 0.0058 0.2277; 0.5019 0.2449 0.2119; 0.3297 0.1855 0.4568; 0.5189 0.4127 0.4484; 0.3330 0.9852 0.6932; 0.5178 0.2417 0.6894; 0.3225 0.1749 0.9425; 0.5000 0.4286 0.9483; 0.3334 0.4834 0.2056; 0.4997 0.7691 0.1848; 0.3325 0.6835 0.4620; 0.5196 0.9107 0.4449; 0.3179 0.4904 0.6881; 0.5165 0.7543 0.6930; 0.3418 0.6579 0.9558; 0.4973 0.9059 0.9339; 0.6687 0.0018 0.2028; 0.8329 0.2348 0.1931; 0.6708 0.1615 0.4473; 0.8342 0.4135 0.4682; 0.6712 0.9956 0.6975; 0.8343 0.2349 0.6896; 0.6804 0.1697 0.9354; 0.8322 0.4131 0.9513; 0.6563 0.4932 0.1888; 0.8366 0.7660 0.1853; 0.6710 0.6667 0.4504; 0.8349 0.9156 0.4458; 0.6736 0.5166 0.6927; 0.8339 0.7537 0.6943; 0.6694 0.6681 0.9486; 0.8511 0.9094 0.9362"}}, "run_times": ["one phase's search with PET-MAD, and its r²SCAN+rVV10 relaxations in our DFT code, 6 runs (96 atoms): 99 to 230 s each on 8 vCPUs (AMD EPYC 9755, Intel Xeon, Intel Xeon 6975P-C).", "one route's r²SCAN+rVV10 relaxations and elastic bands in our DFT code, with starts and steps from PET-MAD (96 atoms): 792 s on 8 vCPUs (AMD EPYC 9755).", "r²SCAN+rVV10 single points in our DFT code, with a search for lower electronic states and Bader charges (96 atoms): 854 s on 8 vCPUs (AMD EPYC 9755).", "the phases, bands and saddle relaxed again in r²SCAN, in our DFT code, with steps from PET-MAD (96 atoms): 470 s on 8 vCPUs (AMD EPYC 9755).", "r²SCAN single points in our DFT code, with a search for lower electronic states (96 atoms): 417 s on 8 vCPUs (AMD EPYC 9755).", "the phases, bands and saddle relaxed again in PBEsol, in our DFT code, with steps from PET-MAD (96 atoms): 428 s on 8 vCPUs (AMD EPYC 9755).", "PBEsol single points in our DFT code, with a search for lower electronic states (96 atoms): 65 s on 8 vCPUs (AMD EPYC 9755).", "the phases, bands and saddle relaxed again in LDA, in our DFT code, with steps from PET-MAD (96 atoms): 383 s on 8 vCPUs (AMD EPYC 9755).", "LDA single points in our DFT code, with a search for lower electronic states (96 atoms): 66 s on 8 vCPUs (AMD EPYC 9755).", "HSE06 single points in our DFT code, with a search for lower electronic states (96 atoms): 38 s on one H100."]}